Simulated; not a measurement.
{"formula": "TiPd12Au3", "space_group": "P4/mmm", "property": "Bader charges", "method": {"name": "r²SCAN, with Bader's analysis of the density", "program": "our DFT code", "known_error": "In our tests on over 100 crystals, our DFT code's and VASP's mean charges of an element differed by 0.01 e in the median, and by about 0.3 e at most, in perchlorates, where our DFT code's match a calculation with all the electrons."}, "notes": ["Sites are numbered by element in the order of the structure's list, and are given only where an element's atoms differ by 0.05 e or more.", "A Bader charge is not an oxidation state: in a salt it's usually smaller, and in an alloy it also counts how the atoms share the space.", "Our own script averages the atoms' charges, and gives any maximum of the density on a bond between two like atoms of a non-metal or metalloid to those atoms.", "Electrons between the atoms, as in an electride, count as an atom's unless the density has a maximum there.", "The values leave out spin–orbit coupling."], "caution": "The crystal's structure or ground state is in some doubt; see the notes after the results.", "structure": {"cell": {"a": 3.943, "c": 15.802}, "sites": [["Ti", "1a", 0, 0, 0], ["Pd", "1c", 0.5, 0.5, 0], ["Pd", "1d", 0.5, 0.5, 0.5], ["Pd", "2h", 0.5, 0.5, 0.2462], ["Pd", "4i", 0, 0.5, 0.1179], ["Pd", "4i", 0, 0.5, 0.374], ["Au", "1b", 0, 0, 0.5], ["Au", "2g", 0, 0, 0.2473]], "relaxed_in": "r²SCAN", "starting_structure": "a calculated one from the Alexandria database"}, "values": {"mean_charges_e": {"Ti": 1.62, "Pd": -0.09, "Au": -0.17}, "charges_of_unlike_sites_e": {"Pd1": -0.39, "Pd2": 0.05, "Pd3": 0.03, "Pd4": -0.25, "Pd5": 0.05}, "mean_basin_volumes_Å3": {"Ti": 9.4, "Pd": 15.4, "Au": 17.3}}, "ground_state": {"method": "r²SCAN", "program": "our DFT code", "energy_above_hull_meV_per_atom": 15, "magnetic_order": "ferromagnetic", "kind_of_order_is_decided_in_this_method": false}, "notes_on_the_results": {"notes": ["The remaining notes are on the crystal's structure and ground state.", "The magnetic order is undecided, since the lowest states are too close to rank with confidence. DFT often gives a metal weak moments that the real one lacks, so this one's may not be real."]}, "run_times": {"this_property": ["Our DFT code, r²SCAN single point with Bader charges (16 atoms, 1,152 k-points, spin-polarised): 75 s on 16 vCPUs (AMD EPYC)."]}}